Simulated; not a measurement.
{"formula": "CsRbY2Se4", "space_group": "P-6m2", "property": "refractive index and optical absorption", "method": {"name": "r²SCAN+rVV10 by independent particles, moved to HSE06's gap, without excitons, local fields, phonons or spin–orbit coupling", "program": "dft", "known_error": "In our tests on 54 crystals with direct gaps over 1.2 eV, it missed the refractive index measured below the gap by 3% on average, while Abbe numbers were about a quarter too high, and absorption near the edge was often only half the measured."}, "notes": ["The onsets share the error of HSE06's gap. In our tests on 150 semiconductors to which it gave 1 to 4 eV, HSE06 missed the measured gap by 0.3 eV on average, and was up to about 1 eV too narrow in ionic ones.", "The remaining notes are on the crystal's structure and ground state.", "The gap in r²SCAN+rVV10 is typically 20 to 30% too narrow, by our tests."], "caution": "Some of these results are doubtful; see the notes after them.", "values": {"refractive_index_at_long_wavelengths": 2.25, "electronic_permittivity": 5.08, "refractive_index_at_589_nm": 2.38, "refractive_index_at_589_nm_by_polarisation": {"across c": 2.42, "along c": 2.32}, "birefringence_at_long_wavelengths": 0.071, "birefringence_at_589_nm": 0.098, "abbe_number": 12, "onset_of_direct_absorption_at_1_per_μm_eV": 3.55, "onset_above_band_gap_eV": 0.8, "onset_of_direct_absorption_at_10_per_μm_eV": 3.63, "direct_absorption_at_589_nm_per_μm": 0, "efficiency_of_an_ideal_solar_cell_0.5_μm_thick_by_direct_absorption_percent": 0.8}, "structure": {"cell": {"a": 4.204, "c": 16.207}, "sites": [["Cs", "1a", 0, 0, 0], ["Rb", "1d", "1/3", "2/3", 0.5], ["Y", "2i", "2/3", "1/3", 0.2564], ["Se", "2g", 0, 0, 0.3526], ["Se", "2h", "1/3", "2/3", 0.1602]], "relaxed_in": "r²SCAN+rVV10", "starting_structure": "a calculated one from the Open Quantum Materials Database"}, "ground_state": {"method": "r²SCAN+rVV10", "program": "dft", "energy_above_hull_meV_per_atom": 0, "magnetic_order": "none"}, "notes_on_the_results": {"notes": ["Every transition is moved up by 0.56 eV, which makes the least direct gap 3.55 eV, as in HSE06. The band gap in HSE06 is 2.75 eV, and without phonons nothing is absorbed between the two.", "The transition across r²SCAN+rVV10's least direct gap, at M, is allowed: its Kane energy 2|p|²/m is 1.82 eV, as a mean over polarisations (2.7 across c and 0.00 along c). Another strong transition lies only 0.05 eV higher, and isn't counted.", "The polarisations' onsets lie close together: their spread, from where one reaches 1 per μm to where all do, is 0.02 eV.", "Up to 11 eV, the mean ε₂, smoothed by 0.1 eV, has peaks of 8.1 at 4.1 eV and 8.5 at 6.4 eV.", "Sunlight (AM1.5G) offers 3.5 mA/cm² above the band gap of 2.75 eV, of which a film 500 nm thick on a mirror, with no reflection at its front, absorbs 0.4 by direct transitions. With only the radiative loss of a perfect absorber with that gap, a film's efficiency would be 0.8%. With so indirect a gap a real film also absorbs with a phonon's help, as silicon does, and could be far more efficient.", "Spin–orbit coupling, which is left out, narrows the least direct gap by 0.11 eV, and may move the onsets by as much."]}, "run_times": {"this_property": ["HSE06 single point (8 atoms, 72 k-points): 24 s on 16 vCPUs (Intel Xeon).", "r²SCAN+rVV10 single point with independent-particle optics (8 atoms, 98 k-points, 106 bands, k·p interpolation between the k-points): 58 s on 4 vCPUs (Intel Xeon).", "r²SCAN+rVV10 single point with independent-particle optics (8 atoms, 98 k-points, 1 k-point for the optics, 29 empty bands): 37 s on 4 vCPUs (Intel Xeon).", "Together these used 13 vCPU-minutes."]}}